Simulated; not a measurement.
{"formula": "CuSe", "space_group": "Cmcm", "property": "band gap", "method": {"name": "HSE06, without phonons or spin–orbit coupling", "program": "dft", "known_error": "In our tests HSE06 closed several narrow gaps, of up to 0.3 eV, and an optical one of 0.75 eV. A zero can also be false where the real crystal has a lower symmetry."}, "notes": ["The calculation keeps the crystal's symmetry, so it could miss a gap that needs orbitals or charges to order, or atoms to pair.", "The remaining notes are on the crystal's structure and ground state.", "A crystal with this formula and space group has been made, but this one began from another, predicted structure, and needn't have the same arrangement of atoms."], "caution": "The crystal's structure or ground state is in some doubt; see the notes after the results.", "structure": {"cell": {"a": 3.935, "b": 6.94, "c": 17.211}, "sites": [["Cu", "4c", 0, 0.0323, 0.25], ["Cu", "8f", 0, 0.2791, 0.5515], ["Se", "4c", 0, 0.362, 0.25], ["Se", "8f", 0, 0.3866, 0.0888]], "relaxed_in": "r²SCAN+rVV10", "starting_structure": "a calculated one from the Alexandria database"}, "values": {"band_gap_eV": 0.0}, "ground_state": {"method": "r²SCAN+rVV10", "program": "dft", "energy_above_hull_meV_per_atom": 75, "band_gap_eV": 0.0, "magnetic_order": "none"}, "notes_on_the_results": {"notes": ["The remaining notes are on the crystal's structure and ground state.", "The crystal lies 75 meV per atom above another structure of this formula, one from our own calculations in space group P-3m1.", "Another structure of this formula, one from the Materials Project in space group P6_3/mmc, lies 50 meV per atom below the crystal."]}, "run_times": {"this_property": ["HSE06 single point with band energies (12 atoms, 60 k-points, bands at 6 k-points): 54 s on 16 vCPUs (Intel Xeon).", "HSE06 single point (12 atoms, 60 k-points): 49 s on 16 vCPUs (Intel Xeon).", "Together these used 27 vCPU-minutes."]}}